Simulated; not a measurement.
{"formula": "ZnRhF5", "space_group": "C2/c", "property": "orbital make-up of the electronic states", "method": {"name": "r²SCAN, with Löwdin's projections of the states", "program": "our DFT code", "known_error": "In our tests on 61 crystals, our DFT code and VASP agreed within 0.05 eV on a centre and 1 point on a share nine times in ten, but another choice of orbitals often changes a share by 10 to 60% of itself, and typically moves a centre by 0.1 eV, or by 0.3 for an early metal's d and 0.7 for a metal's p."}, "notes": ["Our DFT code projects the states on free atoms' orbitals, made orthogonal by Löwdin's method, and our own script averages over energy, so counts and shares are approximate.", "A shell's centre is the mean energy of the middle 80% of its filled states, over all its element's atoms, and its marks are the means around their 10% and 90% points. Its count includes its share of the bonds, so a formally empty shell has one too.", "What a shell has below the lowest energy that is counted, as in the 2s bands of N, O and F, is left out, so its count can be short.", "In our tests against measurement (in arXiv:1505.05245 and arXiv:2007.11150), r²SCAN put the d states of Zn and Cd 1.6 to 3.2 eV too high.", "Energies are from the valence-band top, and states are counted down to −12 eV, or −17 for Zn 3d. A shell may have gaps between its marks, so its centre is a mean and needn't be a level. Weight in a distant band can pull a mark far out, and the centre too.", "The shares of the highest filled and the lowest empty state are means over any states that are degenerate with them. Those within 0.3 eV can differ, since a flatter band nearby can outweigh that state.", "The rest of the states lies in shells that aren't named, such as most elements' outer s, or in no orbital, as between the atoms. Most metals' empty p shells aren't projected on, so their neighbours' counts and shares take in part of that weight.", "The remaining notes are on the crystal's structure and ground state.", "In our tests on compounds of Rh, Ir, Pd, Pt or Au with oxygen or a halogen, the gap in r²SCAN was typically 30 to 50% narrower than HSE06's, which may itself be too wide."], "caution": "The crystal's structure or ground state is in some doubt; see the notes after the results.", "structure": {"cell": {"a": 8.333, "b": 6.293, "c": 7.351, "beta": 114.21}, "sites": [["Zn", "4e", 0, 0.4811, 0.25], ["Rh", "4a", 0, 0, 0], ["F", "4e", 0, 0.1179, 0.25], ["F", "8f", -0.035, 0.3059, 0.5337], ["F", "8f", 0.2482, 0.5662, 0.8546]], "relaxed_in": "r²SCAN", "starting_structure": "a calculated one from the Alexandria database"}, "values": {"filled_shells": {"Zn 3d": {"electrons_per_atom": 9.9, "centre_eV": -4.86, "lower_mark_eV": -6.5, "upper_mark_eV": -3.0}, "Rh 4d": {"electrons_per_atom": 7.0, "centre_eV": -2.03, "lower_mark_eV": -6.8, "upper_mark_eV": -0.2}, "F 2p": {"electrons_per_atom": 5.6, "centre_eV": -4.6, "lower_mark_eV": -7.0, "upper_mark_eV": -2.5}}, "shares_within_0.3_eV_of_the_valence_band_top_percent": {"Rh 4d": 71, "F 2p": 27, "Zn 3d": 1, "the rest": 1}, "shares_within_0.3_eV_of_the_conduction_band_bottom_percent": {"Rh 4d": 72, "F 2p": 18, "the rest": 10}, "shares_of_the_highest_filled_state_percent": {"Rh 4d": 69, "F 2p": 29, "the rest": 1}, "shares_of_the_lowest_empty_state_percent": {"Rh 4d": 72, "F 2p": 13, "the rest": 15}}, "ground_state": {"method": "r²SCAN", "program": "our DFT code", "energy_above_hull_meV_per_atom": 71, "magnetic_order": "none"}, "notes_on_the_results": {"notes": ["The remaining notes are on the crystal's structure and ground state.", "The crystal's relaxation moved far from the starting structure."]}, "run_times": {"this_property": ["Our DFT code, r²SCAN single point with density of states (14 atoms, 100 k-points, 1,296-point k-mesh for the density of states): 24 s on 16 vCPUs (AMD EPYC)."]}}